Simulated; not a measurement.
{"formula": "C13H17N3O4", "space_group": "P-1", "property": "refractive index and optical absorption", "method": {"name": "r²SCAN+rVV10 by independent particles, moved to HSE06's gap, without excitons, local fields, phonons or spin–orbit coupling", "program": "dft", "known_error": "In our tests on three crystals of molecules or rare-gas atoms the refractive index was 6 to 9% too high, partly because their relaxed cells are denser than the measured ones."}, "notes": ["Local fields, which are strong in a molecule or a molecular ion, would lower the index most along its bonds, and can halve the birefringence, though they hardly changed a carbonate's.", "The onsets rest on HSE06's gap, which is too narrow in such crystals, and leave out excitons, which lower a real edge and so take back much of that error, or reverse it. In our two tests, that gap lay 0.3 and 0.4 eV above the measured edge of absorption.", "The remaining notes are on the crystal's structure and ground state.", "In a crystal of molecules, the gap in r²SCAN+rVV10 was typically 35 to 45% narrower than by G₀W₀ in our tests."], "caution": "Some of these results are doubtful; see the notes after them.", "values": {"refractive_index_at_long_wavelengths": 1.68, "electronic_permittivity": 2.82, "refractive_index_at_589_nm": 1.71, "refractive_index_at_589_nm_by_polarisation": {"at 40° from c": 1.65, "at 33° from a": 1.71, "at 27° from b": 1.78}, "birefringence_at_long_wavelengths": 0.119, "birefringence_at_589_nm": 0.131, "abbe_number": 29, "onset_of_direct_absorption_at_1_per_μm_eV": 3.28, "onset_above_band_gap_eV": 0.04, "onset_of_direct_absorption_at_10_per_μm_eV": 5.2, "direct_absorption_at_589_nm_per_μm": 0, "efficiency_of_an_ideal_solar_cell_0.5_μm_thick_by_direct_absorption_percent": 1.0}, "structure": {"cell": {"a": 8.004, "b": 9.789, "c": 10.214, "alpha": 116.79, "beta": 111.1, "gamma": 92.03}, "sites": [["C", "2i", 0.0054, 0.1941, 0.4605], ["C", "2i", 0.0293, 0.7625, 0.3047], ["C", "2i", 0.0672, 0.177, 0.6085], ["C", "2i", 0.1076, 0.2795, 0.3019], ["C", "2i", 0.1395, 0.7071, 0.5267], ["C", "2i", 0.1619, 0.6892, 0.3766], ["C", "2i", 0.2706, 0.8918, 0.083], ["C", "2i", 0.3183, 0.7668, 0.6726], ["C", "2i", 0.3229, 0.1963, 0.4753], ["C", "2i", 0.3369, 0.1222, 0.0614], ["C", "2i", 0.3712, 0.6788, 0.75], ["C", "2i", 0.3933, 0.3491, 0.0329], ["C", "2i", 0.4306, 0.913, 0.7278], ["H", "2i", -0.0068, 0.3368, 0.2896], ["H", "2i", 0.0131, 0.7649, 0.196], ["H", "2i", 0.0529, 0.9203, 0.6507], ["H", "2i", 0.0632, 0.1599, 0.2], ["H", "2i", 0.0788, 0.5882, 0.4939], ["H", "2i", 0.1361, 0.9138, 0.0772], ["H", "2i", 0.1752, 0.1171, 0.6354], ["H", "2i", 0.2239, 0.3484, 0.3092], ["H", "2i", 0.2121, 0.3891, 0.553], ["H", "2i", 0.2527, 0.8026, 0.963], ["H", "2i", 0.2753, 0.0711, 0.3869], ["H", "2i", 0.2699, 0.386, 0.044], ["H", "2i", 0.3308, 0.8506, 0.1682], ["H", "2i", 0.3637, 0.2752, 0.9057], ["H", "2i", 0.3816, 0.2123, 0.5965], ["H", "2i", 0.4273, 0.2532, 0.4595], ["H", "2i", 0.4963, 0.548, 0.9107], ["O", "2i", 0.1839, 0.0769, 0.9477], ["O", "2i", 0.268, 0.621, 0.3263], ["O", "2i", 0.2726, 0.5519, 0.7128], ["O", "2i", 0.3881, 0.9967, 0.6644], ["N", "2i", 0.1654, 0.2724, 0.4538], ["N", "2i", 0.3972, 0.0372, 0.1387], ["N", "2i", 0.4555, 0.2614, 0.1178]], "relaxed_in": "r²SCAN+rVV10", "starting_structure": "a measured one from the Crystallography Open Database"}, "ground_state": {"method": "r²SCAN+rVV10", "program": "dft", "energy_above_hull_meV_per_atom": 185, "magnetic_order": "none"}, "notes_on_the_results": {"notes": ["Every transition is moved up by 0.95 eV, which makes the least direct gap 3.24 eV, as in HSE06. That is also its band gap.", "The transition across r²SCAN+rVV10's least direct gap, at Γ, is weak: its Kane energy 2|p|²/m is 0.04 eV, as a mean over polarisations. The first transition at that point whose mean Kane energy is 1 eV or more lies 1.96 eV higher.", "Some polarisation reaches 1 per μm at 3.24 eV, but from 4.30 to 4.64 eV none does, and only at 5.13 eV do they all. The first polarisation lies at 24° from c and the last at 38° from b, 84° apart. In between, the strongest absorption falls back to 0.00 per μm, at 3.60 eV.", "Up to 10 eV, the mean ε₂, smoothed by 0.1 eV, has 5 peaks, of which the lowest in energy and the most prominent are 4.8 at 5.4 eV, 1.6 at 6.0 eV, 1.9 at 6.7 eV and 1.7 at 7.5 eV.", "A weaker band lies below the main absorption, and the onset at 1 per μm may be either's.", "The remaining notes are on the crystal's structure and ground state.", "Its volume ends 5% smaller than in the measured structure from which it began. The calculation leaves out thermal and zero-point expansion."]}, "run_times": {"this_property": ["HSE06 single point with band energies (74 atoms, 12 k-points, bands at 6 k-points): 25 s on 32 vCPUs (AMD EPYC).", "r²SCAN+rVV10 single point with independent-particle optics (74 atoms, 36 k-points, 274 bands, k·p interpolation between the k-points): 55 s on 16 vCPUs (AMD EPYC).", "r²SCAN+rVV10 single point with independent-particle optics (74 atoms, 36 k-points, 1 k-point for the optics, 93 empty bands): 37 s on 16 vCPUs (AMD EPYC).", "Together these used 38 vCPU-minutes."]}}